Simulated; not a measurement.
{"material": "Pb on BeTe(001)", "family": "semiconductors under one contact", "design": {"semiconductor": "BeTe", "face": "(001)", "contact": "Pb"}, "name": "Pb on BeTe(001)", "semiconductor": "BeTe", "semiconductor_face": "(001)", "contact": "Pb", "contact_structure": "fcc", "contact_space_group": "Fm-3m", "spin": "none, so any magnetic order is left out", "terminating_element": null, "segregated_element": null, "method": "Periodic cells of alternating semiconductor and contact, each with two interfaces and its own orientation of the contact, which takes the strain. The learned potential PET-MAD chose each cell's endings and arrangement. Our DFT code then relaxed all but the semiconductor's middle in r²SCAN (PAW, 480 eV). A barrier joins r²SCAN's Fermi level to the bulk's HSE06 band edges through the electrostatic potential in that middle, with spin–orbit coupling in the valence edge. It and the interface energy are means of the cell's two interfaces. The interface energy is against the bulk semiconductor and the strained contact, whose strain energy is the learned potential's, at the chemical potentials given, which are in the middle of any range that is left free, and against the pure element for any added atoms. That with no reservoir has each cell at the potentials that favour it least, of those that the two crystals allow. A relaxation has settled once its forces are under 0.12 eV/Å and the next step promises under 0.03 eV, or once they are under 0.35 eV/Å and two steps have gained under 0.03 eV.", "check_against_measurements": {"summary": "The calculated electron barriers were compared with 84 published values, for cleanly laid metals and a few silicides on 16 semiconductors, and their difference between two semiconductors under one contact was 0.42 eV off (root mean square), or 0.38 eV without two partly finished cases. Diamond, SiC, GaN and ZnO were then set aside, as their barriers had been 0.6 to 1.2 eV off in separate checks of changing the contact, and on the other eleven it was 0.30 eV off, against 0.58 eV for predicting none, with barriers that were 0.16 eV too low on average, and nearly 0.4 eV on ZnS, ZnTe and CdTe. The difference between two contacts on one III–V crystal was worse than predicting none, and so was that between two nitrides or other such compounds on Si or Ge. On Ge, counting a later comparison, six of the seven contacts that were calculated under 0.35 eV measure 0.49 to 0.60. The ordered alloys, InAs, GaSb, AlSb, AlP, BP, BAs, BeTe, CdSe, the polar faces of CdS, compound contacts on any of these but Si and Ge, hole barriers, interface energies and the effect of changing the face are unchecked.", "properties": {"electron barrier": {"bar": "missed, with an error in a change of 0.42 eV, against a bar of 0.40 and 1.50 for predicting no change, once two partly finished cases are counted", "least_change_taken_as_resolved": "0.45 eV"}}, "failed": {"a barrier's change between two contacts on one III–V crystal": "an error in a change of 0.22 eV, against a bar of 0.40 and 0.17 for predicting no change", "a barrier's change between two nitrides or other such compounds on Si or Ge": "an error in a change of 0.36 eV, against a bar of 0.40 and 0.26 for predicting no change"}}, "notes": ["with one cell, the barrier is that of the arrangement found, and another search could give a different one", "every interface is clean and at 0 K; the search lets the outer 3 to 4 Å of each crystal mix, which for a reactive metal can take up most or all of the contact, as that may be only 11 Å thick", "the search is short and can miss the lowest arrangement, and the barriers have no image lowering or band bending", "the k-mesh is shifted to leave out the zone's centre, so states at a band's very edge aren't sampled; a negative barrier means that the Fermi level lies in the band, and its size is rough", "VASP supplied the band edges' small steps from the k-mesh to the true extrema, and the spin–orbit shift"], "caution": "Some of these results are doubtful; see the notes after them.", "electron_barrier_eV": 1.87, "hole_barrier_eV": 0.54, "hse06_band_gap_eV": 2.41, "interface_energy_J_per_m2": 0.4, "interface_energy_with_no_reservoir_J_per_m2": 0.63, "values_are": "means over the cells", "cells_without_a_result": 0, "barrier_standard_error_eV": 0.14, "barrier_standard_error_is": "from the 0.14 eV by which such a contact's cells usually scatter", "chemical_potentials_against_the_elements_eV": {"Be": -0.47, "Te": -0.47, "Pb": 0.0}, "cells": [{"contact_face": "(100)", "contact_strains_percent": [1.3, 1.3], "area_angstrom2": 64.1, "formula": "Be32Pb26Te36", "electron_barrier_eV": 1.87, "hole_barrier_eV": 0.54, "interface_energy_J_per_m2": 0.4, "k_mesh": [4, 4, 1], "largest_force_eV_per_angstrom": 0.092, "relaxation_settled": true, "thickest_mixed_layer_angstrom": 0.0, "contact_atoms": 26, "contact_atoms_over_3.6_angstrom_from_the_semiconductors": 20, "structure_from_the_learned_potential": {"lattice_angstrom": [[8.005, 0.0, 0.0], [0.0, 8.005, 0.0], [-2.456, 0.812, 39.008]], "species": ["Pb", "Pb", "Pb", "Pb", "Pb", "Pb", "Pb", "Pb", "Te", "Te", "Te", "Te", "Be", "Be", "Be", "Be", "Te", "Te", "Te", "Te", "Be", "Be", "Be", "Be", "Te", "Te", "Te", "Te", "Be", "Be", "Be", "Be", "Te", "Te", "Te", "Te", "Be", "Be", "Be", "Be", "Te", "Te", "Te", "Te", "Be", "Be", "Be", "Be", "Te", "Te", "Te", "Te", "Be", "Be", "Be", "Be", "Te", "Te", "Te", "Te", "Be", "Be", "Be", "Be", "Te", "Te", "Te", "Te", "Be", "Be", "Be", "Be", "Te", "Te", "Te", "Te", "Pb", "Pb", "Pb", "Pb", "Pb", "Pb", "Pb", "Pb", "Pb", "Pb", "Pb", "Pb", "Pb", "Pb", "Pb", "Pb", "Pb", "Pb"], "cartesian_positions_angstrom": [[5.293, 5.883, -15.957], [6.8, 2.146, -15.975], [0.441, 7.185, -15.849], [3.618, 0.845, -15.827], [2.015, 4.021, -15.712], [4.41, 3.898, -13.421], [7.656, 4.096, -13.377], [5.856, 8.011, -13.036], [4.045, 6.04, -11.365], [7.963, 1.921, -11.382], [7.96, 6.19, -11.313], [4.048, 1.874, -11.272], [2.001, 6.038, -9.966], [1.962, 1.969, -9.96], [6.001, 5.966, -9.882], [6.038, 2.046, -9.875], [2.0, 4.004, -8.561], [2.004, 8.004, -8.499], [6.002, 8.006, -8.472], [6.014, 4.006, -8.451], [3.99, 4.006, -7.088], [0.021, 4.004, -7.079], [4.005, 0.007, -7.061], [8.003, 7.998, -7.065], [3.994, 6.002, -5.66], [3.994, 2.01, -5.659], [0.01, 6.0, -5.656], [0.009, 1.998, -5.66], [6.004, 2.001, -4.245], [6.004, 6.004, -4.245], [2.001, 2.001, -4.245], [2.001, 6.004, -4.245], [6.004, 4.002, -2.83], [6.004, 8.005, -2.83], [2.001, 4.002, -2.83], [2.001, 8.005, -2.83], [0.0, 0.0, -1.415], [0.0, 4.002, -1.415], [4.002, 0.0, -1.415], [4.002, 4.002, -1.415], [0.0, 2.001, 0.0], [0.0, 6.004, 0.0], [4.002, 2.001, 0.0], [4.002, 6.004, 0.0], [2.001, 6.004, 1.415], [2.001, 2.001, 1.415], [6.004, 6.004, 1.415], [6.004, 2.001, 1.415], [2.001, 8.005, 2.83], [2.001, 4.002, 2.83], [6.004, 8.005, 2.83], [6.004, 4.002, 2.83], [4.002, 4.002, 4.245], [4.002, 0.0, 4.245], [8.005, 4.002, 4.245], [8.005, 0.0, 4.245], [3.992, 5.994, 5.658], [4.001, 2.009, 5.66], [0.001, 5.994, 5.66], [0.007, 2.01, 5.657], [6.009, 1.999, 7.063], [5.994, 6.004, 7.061], [2.0, 2.019, 7.086], [1.997, 5.986, 7.088], [1.999, 0.0, 8.45], [6.001, -0.004, 8.468], [6.0, 4.001, 8.498], [1.997, 3.999, 8.564], [3.958, 0.021, 9.877], [0.039, 7.986, 9.879], [4.031, 3.973, 9.965], [7.965, 4.012, 9.966], [4.146, 6.045, 11.287], [7.845, 1.948, 11.297], [4.065, 1.952, 11.374], [7.956, 6.041, 11.371], [6.006, 7.949, 13.03], [1.908, 1.617, 13.392], [2.1, 6.383, 13.411], [1.959, 3.99, 15.714], [5.159, 5.592, 15.816], [6.813, 2.426, 15.831], [3.872, 0.761, 15.98], [0.097, 7.25, 15.974], [4.402, 3.285, 18.137], [1.196, 1.572, 18.122], [5.994, 0.0, 18.33], [2.75, 6.419, 18.077], [7.554, 4.751, 18.172], [2.002, 4.061, 20.901], [6.835, 2.408, 20.835], [3.535, 0.831, 20.708], [0.342, 7.244, 20.878], [5.132, 5.587, 20.873]]}, "structure_relaxed_in_r2scan": {"lattice_angstrom": [[8.005, 0.0, 0.0], [0.0, 8.005, 0.0], [-2.413, 0.833, 38.857]], "species": ["Pb", "Pb", "Pb", "Pb", "Pb", "Pb", "Pb", "Pb", "Te", "Te", "Te", "Te", "Be", "Be", "Be", "Be", "Te", "Te", "Te", "Te", "Be", "Be", "Be", "Be", "Te", "Te", "Te", "Te", "Be", "Be", "Be", "Be", "Te", "Te", "Te", "Te", "Be", "Be", "Be", "Be", "Te", "Te", "Te", "Te", "Be", "Be", "Be", "Be", "Te", "Te", "Te", "Te", "Be", "Be", "Be", "Be", "Te", "Te", "Te", "Te", "Be", "Be", "Be", "Be", "Te", "Te", "Te", "Te", "Be", "Be", "Be", "Be", "Te", "Te", "Te", "Te", "Pb", "Pb", "Pb", "Pb", "Pb", "Pb", "Pb", "Pb", "Pb", "Pb", "Pb", "Pb", "Pb", "Pb", "Pb", "Pb", "Pb", "Pb"], "cartesian_positions_angstrom": [[5.182, 5.91, -15.971], [6.822, 2.084, -16.005], [0.449, 7.208, -15.917], [3.628, 0.812, -15.829], [2.04, 4.012, -15.841], [4.395, 3.899, -13.356], [7.631, 4.128, -13.406], [6.124, 7.999, -13.038], [4.04, 6.078, -11.376], [7.956, 1.965, -11.378], [7.968, 6.144, -11.268], [4.028, 1.816, -11.31], [2.037, 6.027, -9.949], [1.985, 1.972, -9.958], [5.976, 5.97, -9.879], [6.001, 2.038, -9.891], [1.998, 3.997, -8.554], [1.998, 8.005, -8.501], [6.0, 8.008, -8.479], [5.995, 4.0, -8.463], [3.985, 4.001, -7.086], [0.007, 4.0, -7.09], [4.002, 0.011, -7.072], [8.001, 7.998, -7.072], [3.994, 6.004, -5.666], [3.994, 2.007, -5.659], [0.006, 5.996, -5.663], [0.006, 2.001, -5.665], [6.004, 2.001, -4.245], [6.004, 6.004, -4.245], [2.001, 2.001, -4.245], [2.001, 6.004, -4.245], [6.004, 4.002, -2.83], [6.004, 8.005, -2.83], [2.001, 4.002, -2.83], [2.001, 8.005, -2.83], [0.0, 0.0, -1.415], [0.0, 4.002, -1.415], [4.002, 0.0, -1.415], [4.002, 4.002, -1.415], [0.0, 2.001, 0.0], [0.0, 6.004, 0.0], [4.002, 2.001, 0.0], [4.002, 6.004, 0.0], [2.001, 6.004, 1.415], [2.001, 2.001, 1.415], [6.004, 6.004, 1.415], [6.004, 2.001, 1.415], [2.001, 8.005, 2.83], [2.001, 4.002, 2.83], [6.004, 8.005, 2.83], [6.004, 4.002, 2.83], [4.002, 4.002, 4.245], [4.002, 0.0, 4.245], [8.005, 4.002, 4.245], [8.005, 0.0, 4.245], [3.992, 5.996, 5.662], [3.998, 2.008, 5.666], [-0.004, 5.996, 5.668], [0.001, 2.008, 5.665], [6.003, 1.996, 7.076], [5.988, 6.004, 7.075], [1.998, 2.011, 7.091], [1.998, 5.988, 7.09], [1.993, -0.004, 8.466], [5.991, -0.003, 8.485], [5.993, 4.0, 8.505], [1.998, 3.999, 8.56], [3.954, 0.006, 9.895], [0.025, 7.991, 9.887], [4.024, 3.977, 9.966], [7.969, 4.024, 9.952], [4.148, 6.033, 11.315], [7.838, 1.969, 11.294], [4.038, 1.95, 11.396], [7.919, 6.042, 11.371], [5.988, 8.036, 13.038], [1.864, 1.596, 13.41], [2.07, 6.388, 13.38], [2.028, 4.009, 15.835], [5.155, 5.532, 15.889], [6.774, 2.387, 15.932], [3.895, 0.775, 16.05], [0.08, 7.189, 16.073], [4.488, 3.264, 18.184], [1.282, 1.534, 18.037], [5.929, -0.024, 18.338], [2.784, 6.441, 18.08], [7.514, 4.753, 18.186], [2.097, 4.094, 20.805], [6.859, 2.335, 20.723], [3.521, 0.86, 20.595], [0.388, 7.339, 20.708], [5.103, 5.654, 20.859]]}}], "notes_on_the_results": {"notes": ["in cell 1 the two interfaces together are rich in the semiconductor's anions, as the search could choose among a face's endings and add atoms; a real contact with fewer to draw on could have another barrier", "the search could add or remove atoms at the chemical potentials given, as if from a reservoir, and the interface energy includes what that gained; had the two crystals been their only source, with pure elements left over, the same cells would give 0.63 J/m², or less if those elements reacted in turn"]}, "run_times": ["structure search with the learned potential PET-MAD (94 atoms): 267 s on 16 vCPUs (Intel Xeon).", "r²SCAN relaxation in our DFT code (94 atoms): 77 s on 16 vCPUs (AMD EPYC).", "r²SCAN single point in our DFT code (94 atoms): 558 s on 16 vCPUs (AMD EPYC)."]}